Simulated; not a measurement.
{"formula": "Ta6Co16Si7", "space_group": "Fm-3m", "property": "relaxed structure and formation energy", "method": {"name": "r²SCAN", "program": "dft", "known_error": "On magnetic metals in our tests, it missed measured formation enthalpies by 0.08 eV per atom and volumes by 2% on average. Its competing phases and elements may have used one too. Put on one zero, their energies agreed within 0.13 meV per atom in nine of ten, but about one magnetic run in fifty ended in another state."}, "notes": ["A learned potential took the relaxation's first steps, and DFT finished it. No distortion of lower symmetry was looked for, except any that an order of spins or orbitals brings, so the crystal may be unstable against one.", "The values with spin–orbit coupling rest on a further run, with no atom moved and the spins started along c. All the others leave it out.", "The hull is built from a list of measured and predicted phases of these elements, in the same method. Most of those were relaxed by a learned potential and then loosely by DFT, which in a few left the potential's cell as it was.", "In our tests the cohesive energies of 22 transition metals missed by 0.4 eV per atom on average, and a compound carries its elements' errors in proportion.", "The states at the Fermi level are averaged over about 0.1 eV.", "A label such as Co1 counts that element's sites, in the structure's order.", "The formation energy is relative to bcc Ta, ferromagnetic fcc Co (lower in r²SCAN than its usual form) and diamond Si.", "Our list of phases has no other structure of this formula, so none was compared.", "r²SCAN puts the magnetic metals Cr, Fe and Co too low in energy beside many of their compounds, so one that has been made can seem unstable, most of all where that element is among its competing phases. In our tests, the formation energies of CoSb, Co₂P, Zr₂Co, HfCo₂, FeGe, FeSi and Cr₃Si lay about 0.1 to 0.2 eV per atom above measured ones, but those of Pt's alloys with Cr or Fe (CrPt₃, FePt, FePt₃ and Fe₃Pt) lay about as far below.", "r²SCAN can give a metal moments that are too large, or that the real one lacks, and can choose the wrong order."], "caution": "Some of these results are doubtful; see the notes after them.", "structure": {"cell": {"a": 11.122}, "sites": [["Ta", "24e", 0.2968, 0, 0], ["Co", "32f", 0.1183, 0.1183, 0.1183], ["Co", "32f", 0.3295, 0.3295, 0.3295], ["Si", "4a", 0, 0, 0], ["Si", "24d", 0, 0.25, 0.25]], "relaxed_in": "r²SCAN", "before_relaxation": {"source": "a calculated one from the Materials Project", "space_group": "Fm-3m", "cell": {"a": 11.07}, "sites": [["Ta", "24e", 0.297, 0, 0], ["Co", "32f", 0.1186, 0.1186, 0.1186], ["Co", "32f", 0.3334, 0.3334, 0.3334], ["Si", "4a", 0, 0, 0], ["Si", "24d", 0, 0.25, 0.25]]}}, "values": {"formation_energy_eV_per_atom": -0.483, "energy_above_hull_meV_per_atom": 0, "cohesive_energy_eV_per_atom": 5.86, "band_gap_eV": 0.0, "states_at_fermi_level_per_eV_per_atom": 0.7, "unenhanced_sommerfeld_coefficient_mJ_per_K2_per_mol_of_atoms": 1.65, "density_g_per_cm3": 10.74, "volume_Å3_per_atom": 11.86, "magnetic_order": "antiferromagnetic", "kind_of_order_is_decided_in_this_method": false, "net_moment_μB_per_formula_unit": 0.0, "formation_energy_with_spin_orbit_eV_per_atom": -0.485, "band_gap_with_spin_orbit_eV": 0.0, "states_at_fermi_level_with_spin_orbit_per_eV_per_atom": 0.69, "dimensions_of_bonding": 3, "is_polar": false, "nearest_neighbours_Å": {"Co–Si": 2.27, "Ta–Co": 2.71}, "neighbours": {"Ta": "8 Co (4 at 2.71 and 4 at 2.72 Å), 4 Si at 2.83 Å and 4 Ta at 3.20 Å", "Co1": "4 Si (1 at 2.28 and 3 at 2.45 Å), 6 Co (3 at 2.49 and 3 at 2.63 Å) and 3 Ta at 2.72 Å", "Co2": "3 Si at 2.27 Å, 6 Co (3 at 2.49 and 3 at 2.50 Å) and 3 Ta at 2.71 Å [icosahedron]", "Si1": "8 Co at 2.28 Å [cube]", "Si2": "8 Co (4 at 2.27 and 4 at 2.45 Å) and 4 Ta at 2.83 Å [icosahedron]"}, "shortest_distances_of_other_pairs_Å": {"Si–Si": 3.93}, "lowest_mixture_of_other_formulas": [{"formula": "TaCoSi", "space_group": "Pnma", "share_of_atoms": 0.621, "formation_energy_eV_per_atom": -0.676, "structure_is_from": "the Materials Project"}, {"formula": "Co", "share_of_atoms": 0.241}, {"formula": "Co3Si", "space_group": "Fm-3m", "share_of_atoms": 0.138, "formation_energy_eV_per_atom": -0.24, "structure_is_by_analogy": true}], "energy_above_that_mixture_meV_per_atom": -30}, "notes_on_the_results": {"notes": ["The relaxed crystal is itself among the listed phases, one from the Materials Project, and the Materials Project or the COD lists a sample in its space group.", "The magnetic order is undecided, since the lowest states are too close to rank with confidence."]}, "run_times": {"relaxation_and_ground_state": ["r²SCAN single point, 3 runs (29 atoms): from 16 s (5×5×5 k-mesh, light settings) to 27 s (3×3×3 k-mesh, spin-polarised) on 4 vCPUs (AMD EPYC), summing to 60 s.", "r²SCAN single point, 27 runs (spin-polarised): from 9 s (29 atoms, 5×5×5 k-mesh, light settings) to 3.5 min (29 atoms, 300 k-points) on 16 vCPUs, summing to 29 min.", "r²SCAN relaxation, 5 runs (29 atoms, 5×5×5 k-mesh, spin-polarised): from 26 s (5 steps) to 5.0 min (11 steps) on 16 vCPUs (AMD EPYC), summing to 8.6 min.", "r²SCAN single point, 32 runs (spin-polarised, light settings): from 27 s to 10 min (both of those: 29 atoms, 5×5×5 k-mesh) on 16 vCPUs (AMD EPYC), summing to 1.9 h.", "r²SCAN single point, 11 runs (29 atoms, 5×5×5 k-mesh, spin-polarised, light settings): 4.7 to 11 min each on 32 vCPUs, summing to 73 min.", "r²SCAN single point, with its SCF unconverged, 11 runs (29 atoms, 5×5×5 k-mesh, spin-polarised, light settings): 7.3 to 15 min each on 16 vCPUs (AMD EPYC), summing to 1.8 h.", "r²SCAN single point with band energies (29 atoms, 7×7×7 k-mesh, bands at 47 k-points, spin-polarised): 68 s on 16 vCPUs (AMD EPYC).", "r²SCAN single point with density of states (29 atoms, 4×4×4 k-mesh, 8×8×8 k-mesh for the density of states, spin-polarised): 33 s on 16 vCPUs (AMD EPYC).", "r²SCAN+SOC single point with density of states (29 atoms, 4×4×4 k-mesh, 8×8×8 k-mesh for the density of states): 16 min on 16 vCPUs (AMD EPYC).", "Together these used 112 vCPU-hours."]}}